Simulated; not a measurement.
{"formula": "VAgAl2", "space_group": "P4/mmm", "property": "orbital make-up of the electronic states", "method": {"name": "r²SCAN, with Löwdin's projections of the states", "program": "our DFT code", "known_error": "In our tests on 61 crystals, our DFT code and VASP agreed within 0.05 eV on a centre and 1 point on a share nine times in ten, but another choice of orbitals often changes a share by 10 to 60% of itself, and typically moves a centre by 0.1 eV, or by 0.3 for an early metal's d and 0.7 for a metal's p."}, "notes": ["Our DFT code projects the states on free atoms' orbitals, made orthogonal by Löwdin's method, and our own script averages over energy, so counts and shares are approximate.", "A shell's centre is the mean energy of the middle 80% of its filled states, over all its element's atoms, and its marks are the means around their 10% and 90% points. Its count includes its share of the bonds, so a formally empty shell has one too.", "Energies are from the Fermi level, and states are counted down to −12 eV, or −17 for V 3d and Al 3p. A shell may have gaps between its marks, so its centre is a mean and needn't be a level. Weight in a distant band can pull a mark far out, and the centre too.", "Densities of states are of both spins, and are converged to about 5%, except beside narrow peaks and in dips. Those at the Fermi level are averaged over about 0.1 eV, so beside a steep edge they take in its tail.", "The rest of the states lies in shells that aren't named, such as most elements' outer s, or in no orbital, as between the atoms. Most metals' empty p shells aren't projected on, so their neighbours' counts and shares take in part of that weight."], "caution": "The crystal's structure or ground state is in some doubt; see the notes after the results.", "structure": {"cell": {"a": 2.761, "c": 7.983}, "sites": [["V", "1a", 0, 0, 0], ["Ag", "1b", 0, 0, 0.5], ["Al", "2h", 0.5, 0.5, 0.2351]], "relaxed_in": "r²SCAN", "starting_structure": "a calculated one from the Alexandria database"}, "values": {"filled_shells": {"V 3d": {"electrons_per_atom": 4.0, "centre_eV": -1.89, "lower_mark_eV": -4.1, "upper_mark_eV": -0.6}, "Ag 4d": {"electrons_per_atom": 9.7, "centre_eV": -6.14, "lower_mark_eV": -7.5, "upper_mark_eV": -4.7}, "Al 3p": {"electrons_per_atom": 2.4, "centre_eV": -3.97, "lower_mark_eV": -8.0, "upper_mark_eV": -1.1}}, "states_at_the_fermi_level_per_eV_per_atom": 0.29, "mean_states_per_eV_per_atom_in_ranges_from_the_fermi_level": {"−1.5 to 0 eV": 0.44, "−0.3 to 0 eV": 0.23, "0 to 0.3 eV": 0.48, "0 to 1.5 eV": 0.76}, "shares_at_the_fermi_level_percent": {"V 3d": 62, "Al 3p": 20, "Ag 4d": 2, "the rest": 15}, "states_at_the_fermi_level_per_eV_per_atom_of_its_element": {"V 3d": 0.73, "Ag 4d": 0.029, "Al 3p": 0.12}}, "ground_state": {"method": "r²SCAN", "program": "our DFT code", "energy_above_hull_meV_per_atom": 93, "magnetic_order": "antiferromagnetic"}, "notes_on_the_results": {"notes": ["Within 1.5 eV of the Fermi level the density of states, per eV and atom and averaged over about 0.1 eV, is highest (1.19) at +1.20 eV. Within 1.5 eV of the Fermi level it is lowest (0.22) at −0.20 eV.", "The remaining notes are on the crystal's structure and ground state.", "Only some starts reach its moments, and DFT often gives such a metal moments that the real one lacks, so this one's may not be real."]}, "run_times": {"this_property": ["Our DFT code, r²SCAN single point with density of states (8 atoms, 9×9×9 k-mesh, 17×17×17 k-mesh for the density of states, spin-polarised): 15 s on 16 vCPUs (AMD EPYC)."]}}